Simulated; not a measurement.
{"formula": "Y2Pt4ZnSn3", "space_group": "P-4m2", "property": "Mössbauer parameters", "of": {"nucleus": "119Sn"}, "method": {"name": "r²SCAN", "program": "dft", "known_error": "In our tests its isomer shifts missed 27 measured ones by 0.12 mm/s on average, and its splittings were typically a quarter off, and too large for tin(II)."}, "notes": ["The parameters are for atoms at rest. Velocities are for the γ ray of 23.87 keV. The splitting has the sign of eQVzz, for the excited level's tabulated quadrupole moment Q of −132 mb (Stone, IAEA, INDC(NDS)-0833, 2021). A site's number counts its element's sites in the structure's order.", "The isomer shift is against CaSnO₃ or SnO₂, from the density at the nucleus by a straight line that is fitted to the measured shifts of 27 sites. How well it ranks similar crystals hasn't been tested.", "Spin–orbit coupling is left out, which can move the gradients at and beside Pt and Sn. In our tests it moved some heavy elements' by next to nothing, and Bi's in Bi₂Se₃ by over half."], "structure": {"cell": {"a": 4.313, "c": 11.162}, "sites": [["Y", "2g", 0, 0.5, 0.2637], ["Pt", "1a", 0, 0, 0], ["Pt", "1b", 0.5, 0.5, 0], ["Pt", "2g", 0, 0.5, 0.635], ["Zn", "1c", 0.5, 0.5, 0.5], ["Sn", "1d", 0, 0, 0.5], ["Sn", "2g", 0, 0.5, 0.8634]], "relaxed_in": "r²SCAN", "starting_structure": "a guess, made by putting other elements into a known structure and scaling its cell"}, "values": {"sites": {"Sn1": {"isomer_shift_mm_per_s": 1.47, "quadrupole_splitting_mm_per_s": 0.11, "Vzz_1e21_V_per_m2": -1.3, "asymmetry": 0, "Vzz_axis": "along c"}, "Sn2": {"isomer_shift_mm_per_s": 1.46, "quadrupole_splitting_mm_per_s": 0.47, "Vzz_1e21_V_per_m2": -5.63, "asymmetry": 0.26, "Vzz_axis": "along c (towards a neighbouring Pt)"}}, "mean_isomer_shift_mm_per_s": 1.46}, "ground_state": {"method": "r²SCAN", "program": "dft", "energy_above_hull_meV_per_atom": 123, "magnetic_order": "none"}, "notes_on_the_results": {"notes": ["By Löwdin's projections, Sn1's valence shell holds 1.42 s and 3.26 p electrons, of which the p orbital along the axis of Vzz holds 1.04 electrons, and the two across it 1.11 each on average; Sn2's valence shell holds 1.38 s and 2.99 p electrons, of which the p orbital along the axis of Vzz holds 0.98 electrons, and the two across it 1.01 each on average. These counts move charge from anions to cations, so they compare only between sites with like neighbours, and to about 0.03 electron. In our tests an imbalance of under 0.2 electron followed the gradient poorly. In a few test crystals an s electron was worth about +3.6 mm/s of shift, and a p electron −0.4."]}, "run_times": {"this_property": ["r²SCAN single point with electric field gradients, 2 runs (10 atoms): 17 s (968 k-points) and 31 s (1,960 k-points) on 16 vCPUs (AMD EPYC).", "r²SCAN single point (10 atoms, 384 k-points): 32 s on 4 vCPUs (AMD EPYC).", "Together these used 15 vCPU-minutes."]}}